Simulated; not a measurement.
{"formula": "Ti5Pd6Sn", "space_group": "Immm", "property": "electric field gradients and quadrupole couplings", "method": {"name": "r²SCAN", "program": "our DFT code", "known_error": "In our tests on 74 crystals, none a known magnet or with a U, 83 quadrupole couplings lay typically 10% from the measured ones, but small ones can be far off, and in four salts with nearly degenerate d orbitals Fe's Mössbauer splittings were mostly 1.6 to 3 times too large."}, "notes": ["The gradients are for atoms at rest. Vzz is the tensor's principal value of largest size. A coupling is the size of eQVzz/h, for the isotope's tabulated quadrupole moment Q (Stone, IAEA, INDC(NDS)-0833, 2021). A site's number counts its element's sites in the structure's order.", "Spin–orbit coupling is left out, which can move the gradients at and beside Sn. In our tests it moved some heavy elements' by next to nothing, and Bi's in Bi₂Se₃ by over half.", "The gradients are those of the magnetic state, whose order, uneven filling of the orbitals or slight distortion can give a site a gradient or an asymmetry that the structure's symmetry forbids. Where it makes a site's atoms differ, the largest is given. An NQR line leaves out the hyperfine field of that order, which would split it.", "The remaining notes are on the crystal's structure and ground state.", "r²SCAN can give a metal moments that are too large, or that the real one lacks, and can choose the wrong order."], "caution": "Some of these results are doubtful; see the notes after them.", "values": {"sites": {"Ti1": {"Vzz_1e21_V_per_m2": 1.11, "asymmetry": 0.33, "Vzz_axis": "along b", "isotope": "49Ti", "quadrupole_coupling_size_MHz": 6.63, "highest_NQR_line_MHz": 1.4}, "Ti2": {"Vzz_1e21_V_per_m2": 0.52, "asymmetry": 0.52, "Vzz_axis": "along b", "isotope": "49Ti", "quadrupole_coupling_size_MHz": 3.08, "highest_NQR_line_MHz": 0.641}, "Ti3": {"Vzz_1e21_V_per_m2": 0.49, "asymmetry": 0.63, "Vzz_axis": "along c", "isotope": "49Ti", "quadrupole_coupling_size_MHz": 2.96, "highest_NQR_line_MHz": 0.607}, "Pd1": {"Vzz_1e21_V_per_m2": 1.34, "asymmetry": 0.59, "isotope": "105Pd", "quadrupole_coupling_size_MHz": 21.3, "highest_NQR_line_MHz": 6.04}, "Pd2": {"Vzz_1e21_V_per_m2": 2.62, "asymmetry": 0.14, "isotope": "105Pd", "quadrupole_coupling_size_MHz": 41.8, "highest_NQR_line_MHz": 12.5}, "Sn": {"Vzz_1e21_V_per_m2": 9.7, "asymmetry": 0.21}}}, "structure": {"cell": {"a": 4.059, "b": 7.695, "c": 12.175}, "sites": [["Ti", "2a", 0, 0, 0], ["Ti", "4i", 0, 0, 0.3242], ["Ti", "4j", 0.5, 0, 0.1629], ["Pd", "4h", 0, 0.2533, 0.5], ["Pd", "8l", 0, 0.2496, 0.1694], ["Sn", "2d", 0.5, 0, 0.5]], "relaxed_in": "r²SCAN", "starting_structure": "a calculated one from the Alexandria database"}, "ground_state": {"method": "r²SCAN", "program": "our DFT code", "energy_above_hull_meV_per_atom": 45, "magnetic_order": "ferromagnetic", "kind_of_order_is_decided_in_this_method": false}, "notes_on_the_results": {"notes": ["The gradient at Pd1 and Pd2 is what is left of large parts that cancel. In our repeats of gradients over 0.3 × 10²¹ V/m² that passed our other checks, our DFT code's and VASP's sizes differed by over a quarter at 3 of 36 sites of Pd and 12 of 55 of Pt.", "At Pd1, Pd2 and Sn, a coarser mesh of k-points may change the gradient by up to a quarter, or by 0.04 × 10²¹ V/m² where it is small.", "The remaining notes are on the crystal's structure and ground state.", "The magnetic order is undecided, since the lowest states are too close to rank with confidence."]}, "run_times": {"this_property": ["Our DFT code, r²SCAN single point with electric field gradients, 2 runs (12 atoms, spin-polarised): 25 s (540 k-points) and 43 s (1,080 k-points) on 16 vCPUs (AMD EPYC)."]}}